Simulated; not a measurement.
{"formula": "CaTeF6", "space_group": "C2/m", "property": "orbital make-up of the electronic states", "method": {"name": "r²SCAN, with Löwdin's projections of the states", "program": "our DFT code", "known_error": "In our tests on 61 crystals, our DFT code and VASP agreed within 0.05 eV on a centre and 1 point on a share nine times in ten, but another choice of orbitals often changes a share by 10 to 60% of itself, and typically moves a centre by 0.1 eV, or by 0.3 for an early metal's d and 0.7 for a metal's p."}, "notes": ["Our DFT code projects the states on free atoms' orbitals, made orthogonal by Löwdin's method, and our own script averages over energy, so counts and shares are approximate.", "A shell's centre is the mean energy of the middle 80% of its filled states, over all its element's atoms, and its marks are the means around their 10% and 90% points. Its count includes its share of the bonds, so a formally empty shell has one too.", "What a shell has below the lowest energy that is counted, as in the 2s bands of N, O and F, is left out, so its count can be short.", "Energies are from the valence-band top, and states are counted down to −12 eV, or −17 for Te 5s. A shell may have gaps between its marks, so its centre is a mean and needn't be a level. Weight in a distant band can pull a mark far out, and the centre too.", "The shares of the highest filled and the lowest empty state are means over any states that are degenerate with them. Those within 0.3 eV can differ, since a flatter band nearby can outweigh that state.", "The rest of the states lies in shells that aren't named, such as most elements' outer s, or in no orbital, as between the atoms. Most metals' empty p shells aren't projected on, so their neighbours' counts and shares take in part of that weight.", "The empty d shell of Ca is projected on for the shares, and not for the counts.", "The d shell of Ca is wide enough to take in part of the neighbours' states, so its weight in the filled states can be too high.", "These states are calculated without spin–orbit coupling, which would split Te 5p.", "The remaining notes are on the crystal's structure and ground state.", "The gap of a halide in r²SCAN is typically 25 to 35% too narrow, by our tests.", "With spin–orbit coupling a gap in r²SCAN is usually too narrow, so it needn't be nearer the real one than the gap without."], "caution": "The crystal's structure or ground state is in some doubt; see the notes after the results.", "structure": {"cell": {"a": 10.388, "b": 6.126, "c": 5.994, "beta": 125.23}, "sites": [["Ca", "2a", 0, 0, 0], ["Te", "2d", 0, 0.5, 0.5], ["F", "4i", 0.2607, 0, 0.3346], ["F", "8j", 0.0369, 0.2603, 0.7763]], "relaxed_in": "r²SCAN", "starting_structure": "a calculated one from the Alexandria database"}, "values": {"filled_shells": {"Te 5s": {"electrons_per_atom": 1.8, "centre_eV": -7.62, "lower_mark_eV": -11.0, "upper_mark_eV": -0.1}, "Te 5p": {"electrons_per_atom": 1.3, "centre_eV": -6.03, "lower_mark_eV": -6.2, "upper_mark_eV": -5.6}, "F 2p": {"electrons_per_atom": 5.7, "centre_eV": -3.66, "lower_mark_eV": -5.8, "upper_mark_eV": -2.6}}, "shares_within_0.3_eV_of_the_valence_band_top_percent": {"F 2p": 64, "Te 5s": 30, "Ca 3d": 3, "the rest": 4}, "shares_within_0.3_eV_of_the_conduction_band_bottom_percent": {"Te 5p": 63, "F 2p": 18, "Ca 3d": 3, "the rest": 17}, "shares_of_the_highest_filled_state_percent": {"F 2p": 66, "Te 5s": 31, "the rest": 2}, "shares_of_the_lowest_empty_state_percent": {"Te 5p": 62, "F 2p": 16, "Ca 3d": 3, "the rest": 19}}, "ground_state": {"method": "r²SCAN", "program": "our DFT code", "energy_above_hull_meV_per_atom": 104, "magnetic_order": "none"}, "notes_on_the_results": {"notes": ["The remaining notes are on the crystal's structure and ground state.", "The crystal's relaxation moved far from the starting structure."]}, "run_times": {"this_property": ["Our DFT code, r²SCAN single point with density of states, 2 runs (8 atoms, 5×5×5 k-mesh, 1,452-point k-mesh for the density of states): 14 s each on 16 vCPUs (AMD EPYC).", "Of these, the runs added for the analysis of the shells (methods run: r²SCAN) used 3.7 vCPU-minutes.", "Of these, the runs added for the analysis of the band edges (methods run: r²SCAN) used 3.7 vCPU-minutes.", "A calculation may also rest on runs that weren't added for it."]}}